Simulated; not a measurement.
{"series": "Interstitial H at the 90° Shockley partial (double period) in diamond-cubic elements", "what_changes": "the host", "about": "These values are gathered from the members' own records, and the series may have further members that aren't given here. A pair of members is compared in the methods that have both. The methods disagree on it if two put it in opposite orders, each by more than any stated margin, and it's otherwise too close to tell if one is within that margin. Signs are counted likewise. A percentage is null where the mean size is within the margin. Agreement between methods doesn't show that they're right.", "quantities": [{"quantity": "the binding energy at the best place found, with the Fermi level at mid-gap unless a note says otherwise, in eV (positive for attraction)", "methods_and_checks": ["Plane-wave PAW DFT, on periodic arrays of dislocations 1 to 4 nm apart. r²SCAN relaxed the structures, and the other methods are single points. This kind of calculation missed its small check against measurements. In Si, r²SCAN binds neutral O 44% and neutral B 90% more strongly than measured, and neutral Au 53% more weakly, though measurements average over sites. A weaker check of sites, mostly against images of nitride alloys, passed with 9 of 10: in eight cases in GaN, AlN and diamond (four from one experiment) r²SCAN puts the solute on the observed side of the core, as its size alone would, and in GaN it picks the dislocation that gathers more Al, but not the one that gathers more Mg. Binding energies in other hosts, and the charge levels, are unchecked."], "members": [{"member": "diamond", "r²SCAN": 2.86, "HSE06": 2.9, "dielectric-dependent r²SCAN hybrid": 2.93}, {"member": "Si", "note": "Its charge is +1 at the core and +1 in the perfect crystal.", "r²SCAN": 0.44, "HSE06": 0.4, "dielectric-dependent r²SCAN hybrid": 0.43}, {"member": "Ge", "note": "Its charge is −1 at the core and +1 in the perfect crystal. Its record lists doubts.", "r²SCAN": 0.53, "HSE06": 0.59, "dielectric-dependent r²SCAN hybrid": 0.54}], "agreement": {"margin": 0.03, "all methods": {"on_each_member's_sign": {"agree": 3, "disagree": 0}, "on_each_pair's_order": {"agree": 3, "disagree": 0}}, "HSE06 against r²SCAN": {"on_each_member's_sign": {"agree": 3, "disagree": 0}, "on_each_pair's_order": {"agree": 3, "disagree": 0}, "mean_difference": 0.02, "mean_absolute_difference_as_percent_of_the_mean_size": 3.7, "mean_absolute_difference_in_changes_between_members_as_percent_of_their_mean_size": 4.1}, "dielectric-dependent r²SCAN hybrid against r²SCAN": {"on_each_member's_sign": {"agree": 3, "disagree": 0}, "on_each_pair's_order": {"agree": 3, "disagree": 0}, "mean_difference": 0.0233, "mean_absolute_difference_as_percent_of_the_mean_size": 2.3, "mean_absolute_difference_in_changes_between_members_as_percent_of_their_mean_size": 3.3}}}]}